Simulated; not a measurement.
{"formula": "TiTaNiAu", "space_group": "P4mm", "property": "relaxed structure and formation energy", "method": {"name": "r²SCAN", "program": "our DFT code", "known_error": "On alloys and other crystals with few anions or none in our tests, it missed measured formation enthalpies by 0.05 eV per atom and volumes by 1.5% on average. Its competing phases and elements may have used any of our builds. Put on one zero, their energies agreed within 0.13 meV per atom in nine of ten, but about one magnetic run in fifty ended in another state."}, "notes": ["A learned potential took the relaxation's first steps, and DFT finished it. No distortion of lower symmetry was looked for, except any that an order of spins or orbitals brings, so the crystal may be unstable against one.", "The values with spin–orbit coupling rest on a further run, with no atom moved. All the others leave it out. In our tests on six compounds, our DFT code and VASP differed by 0.01 eV per atom on average in the coupling's effect on the formation energy.", "The hull is built from a list of measured and predicted phases of these elements, in the same method. Most of those were relaxed by a learned potential and then loosely by DFT, which in a few left the potential's cell as it was.", "In our tests the cohesive energies of 22 transition metals missed by 0.4 eV per atom on average, and a compound carries its elements' errors in proportion.", "The states at the Fermi level are averaged over about 0.1 eV.", "Our list of phases has no other structure of this formula, so none was compared."], "values": {"formation_energy_eV_per_atom": -0.34, "energy_above_hull_meV_per_atom": 54, "cohesive_energy_eV_per_atom": 5.52, "band_gap_eV": 0.0, "states_at_fermi_level_per_eV_per_atom": 0.48, "unenhanced_sommerfeld_coefficient_mJ_per_K2_per_mol_of_atoms": 1.12, "density_g_per_cm3": 13.04, "volume_Å3_per_atom": 15.42, "magnetic_order": "none", "formation_energy_with_spin_orbit_eV_per_atom": -0.363, "band_gap_with_spin_orbit_eV": 0.0, "states_at_fermi_level_with_spin_orbit_per_eV_per_atom": 0.46, "dimensions_of_bonding": 3, "is_polar": true, "nearest_neighbours_Å": {"Ta–Ni": 2.58, "Ti–Au": 2.71}, "neighbours": {"Ti": "4 Au at 2.71 Å, 4 Ta at 2.85 Å, 2 Ni at 2.99 and 3.06 Å and 4 Ti at 3.19 Å", "Ta": "4 Ni at 2.58 Å, 2 Au at 2.82 and 3.24 Å, 4 Ti at 2.85 Å and 4 Ta at 3.19 Å", "Ni": "4 Ta at 2.58 Å, 4 Au at 2.74 Å and 2 Ti at 2.99 and 3.06 Å", "Au": "4 Ti at 2.71 Å, 4 Ni at 2.74 Å, 2 Ta at 2.82 and 3.24 Å and 4 Au at 3.19 Å"}, "shortest_distances_of_other_pairs_Å": {"Ni–Ni": 3.19}, "lowest_mixture_of_other_formulas": [{"formula": "Ta2Ni", "space_group": "I4/mcm", "share_of_atoms": 0.375, "formation_energy_eV_per_atom": -0.253, "structure_is_from": "the Materials Project"}, {"formula": "Ti2Ni2Au", "space_group": "P4/mbm", "share_of_atoms": 0.312, "formation_energy_eV_per_atom": -0.473, "structure_is_from": "Alexandria"}, {"formula": "TiAu2", "space_group": "Cmcm", "share_of_atoms": 0.188, "formation_energy_eV_per_atom": -0.489, "structure_is_from": "our own calculations"}, {"formula": "TiAu", "space_group": "Pmma", "share_of_atoms": 0.125, "formation_energy_eV_per_atom": -0.478, "structure_is_from": "the Materials Project"}], "energy_above_that_mixture_meV_per_atom": 54}, "structure": {"cell": {"a": 3.193, "c": 6.052}, "sites": [["Ti", "1a", 0, 0, 0], ["Ta", "1b", 0.5, 0.5, 0.2871], ["Ni", "1a", 0, 0, 0.4949], ["Au", "1b", 0.5, 0.5, 0.7523]], "relaxed_in": "r²SCAN", "before_relaxation": {"source": "a calculated one from the Alexandria database", "space_group": "P4mm", "cell": {"a": 3.218, "c": 6.108}, "sites": [["Ti", "1a", 0, 0, 0], ["Ta", "1b", 0.5, 0.5, 0.2831], ["Ni", "1a", 0, 0, 0.491], ["Au", "1b", 0.5, 0.5, 0.7506]]}}, "notes_on_the_results": {"notes": ["The formation energy is relative to ω-Ti (lower in r²SCAN than its usual form), bcc Ta, ferromagnetic fcc Ni and fcc Au.", "No lower state came from starting with parallel or opposed spins."]}, "run_times": {"relaxation_and_ground_state": ["The learned potential PET-OMat, first guess at the structure, which DFT may not use (4 atoms): 9 s on 4 vCPUs (AMD EPYC).", "Our DFT code, r²SCAN single point, 9 runs: from 5 s (4 atoms, 512 k-points, light settings) to 26 s (8 atoms, 256 k-points, spin-polarised, light settings) on 4 vCPUs, summing to 1.8 min.", "Our DFT code, r²SCAN relaxation (4 atoms, 576 k-points, 5 steps): 10 s on 4 vCPUs (AMD EPYC).", "Our DFT code, r²SCAN relaxation (4 atoms, 3,388 k-points, 6 steps): 13 s on 16 vCPUs (AMD EPYC).", "Our DFT code, r²SCAN single point with band energies (4 atoms, 720 k-points, bands at 325 k-points): 10 s on 4 vCPUs (AMD EPYC).", "Our DFT code, r²SCAN single point with density of states (4 atoms, 2,250 k-points): 15 s on 4 vCPUs (AMD EPYC).", "Our DFT code, r²SCAN+SOC single point with density of states (4 atoms, 2,250 k-points): 19 s on 16 vCPUs (AMD EPYC).", "Together these used 19 vCPU-minutes."]}}